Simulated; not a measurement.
{"material": "amorphous Si₇₀N₃₀ at 2.268 g/cm³", "nominal_atomic_percent": {"N": 30.0, "Si": 70.0}, "how_its_cells_were_made": "Learned potentials (NEPs) cooled 6 melts of about 100 atoms (starting temperature 3100 to 3300 K) at 5.5 to 23 K/ps, at the stated density. Of several coolings of each, the amorphous one of lowest energy was annealed by the learned potential PET-MAD. The amorphous ones were 6 from NEP89. VASP, in r²SCAN+rVV10 without spin, then relaxed each glass's atoms at 0 K. Springs hindered gas molecules from forming while it was hot. The density is an input. So fast a quench leaves far more dangling bonds than a real film has, and the composition may really crystallise or unmix.", "cell": "Number 6 of 6. One cell's values scatter about the glass's.", "atoms_in_the_cell": {"N": 30, "Si": 70}, "structure": {"method": "A learned potential's quench, last relaxed in r²SCAN+rVV10 by our DFT code.", "cubic_cell_side_angstrom": 12.044, "positions_angstrom": {"N": [[9.26, 5.43, 1.32], [6.98, 7.71, 7.86], [1.34, 2.27, 10.03], [11.48, 9.9, 0.58], [3.25, 3.81, 11.28], [2.02, 8.76, 0.54], [1.64, 5.93, 0.2], [10.51, 11.03, 10.25], [0.36, 8.35, 2.72], [11.06, 5.04, 11.06], [3.44, 4.68, 4.25], [9.59, 8.15, 2.19], [8.23, 10.07, 8.8], [10.74, 8.71, 4.95], [3.45, 0.95, 11.45], [3.1, 4.1, 1.91], [10.5, 8.48, 9.3], [6.27, 8.51, 10.4], [0.97, 9.68, 10.14], [0.81, 6.96, 9.87], [8.45, 6.48, 10.78], [5.99, 5.12, 11.45], [4.32, 7.21, 0.09], [2.85, 6.86, 2.44], [5.41, 5.86, 2.33], [7.12, 7.34, 0.86], [10.96, 7.26, 0.0], [0.07, 8.09, 7.45], [8.91, 9.11, 11.53], [0.76, 0.06, 11.53]], "Si": [[10.74, 4.16, 9.6], [7.64, 7.96, 11.38], [6.31, 6.1, 8.16], [10.16, 0.68, 9.98], [5.71, 6.32, 0.68], [6.81, 11.19, 5.81], [8.47, 3.35, 9.66], [7.69, 3.23, 5.3], [1.22, 6.72, 6.88], [8.73, 10.9, 7.22], [3.77, 5.45, 2.75], [9.28, 2.58, 3.51], [0.2, 6.34, 11.36], [2.13, 4.27, 0.49], [12.04, 4.98, 5.94], [6.47, 6.65, 3.52], [9.48, 9.7, 9.96], [0.95, 1.76, 2.75], [0.83, 9.55, 1.59], [4.05, 1.56, 4.77], [8.82, 3.2, 7.35], [10.24, 8.69, 0.6], [2.52, 9.59, 11.1], [3.95, 9.75, 5.7], [6.53, 5.43, 5.61], [9.8, 5.98, 11.78], [9.41, 8.85, 6.09], [4.1, 6.28, 9.0], [7.31, 5.27, 10.26], [6.71, 9.16, 8.78], [4.61, 4.52, 10.47], [5.11, 0.33, 11.43], [2.82, 11.54, 4.53], [2.42, 11.78, 12.03], [4.52, 8.05, 10.59], [0.09, 3.03, 0.93], [11.63, 5.64, 3.73], [0.09, 1.59, 11.06], [10.31, 7.62, 7.79], [2.28, 8.06, 5.4], [3.65, 2.92, 6.72], [11.93, 1.29, 6.47], [6.4, 1.26, 4.64], [1.78, 5.83, 8.93], [8.37, 6.84, 2.03], [5.33, 10.77, 7.63], [6.8, 1.4, 0.53], [3.03, 2.29, 10.45], [0.18, 8.43, 9.27], [2.89, 3.17, 3.39], [6.01, 9.06, 4.74], [1.26, 3.13, 6.77], [2.71, 7.22, 0.77], [9.94, 1.02, 7.65], [1.45, 7.14, 3.41], [0.85, 3.57, 8.99], [10.4, 4.3, 2.16], [5.92, 0.65, 9.27], [1.95, 11.6, 2.28], [4.69, 2.61, 8.84], [7.66, 1.1, 2.61], [0.54, 11.44, 5.37], [10.85, 7.89, 3.4], [7.95, 1.27, 10.55], [11.93, 10.69, 11.13], [4.04, 5.1, 5.83], [10.28, 5.17, 7.51], [11.26, 1.27, 4.25], [7.32, 7.74, 6.14], [0.2, 9.12, 5.84]]}}, "density": {"method": "It's an input.", "g_per_cm3": 2.27}, "pressure": {"method": "The static pressure at that density, in r²SCAN+rVV10 by our DFT code.", "known_error": "It was within 1.5 GPa of VASP's in 19 films. It depends on the quench, and isn't a prediction of a deposited film's stress.", "gpa": -3.0}, "thermal_conductivity": {"method": "Calculated by the harmonic theory of Allen and Feldman, in r²SCAN+rVV10 without spin, by our plane-wave PAW DFT code. That relaxed the cell's atoms again at its volume, to 0.003 eV/Å, and found its force constants by perturbation theory, at 500 eV and the k-point (¼, ¼, ¼). They were interpolated to 4×4×4 wavevectors. The long-ranged forces of the Born charges are left out in this cell, where the filled and empty levels at that k-point, which may be a defect's, lie within 0.5 eV, and the levels there are smeared by 0.05 eV. A mode's diffusivity sums its couplings to the others by the heat flux, and we gave that sum's delta function a Gaussian's standard deviation of 1.3 meV, which is four spacings of the lower half of the modes. The modes have Bose–Einstein statistics, and the structure is frozen at every temperature. Anharmonicity, the long free paths of sound waves, any electrons' heat and a film's interfaces are left out.", "known_error": "It failed its check, and can read far too low. For 17 films of silicon nitride, silicon and carbon at room temperature, it gave a median 0.7 of the measured value, and 0.4 to 1.0 for eight in ten. It told them apart no better than one constant does. Hydrogenated silicon came out at a third of the measured value, and a bulk diamond-like carbon at under a tenth. Three carbon films read 0.8 to 1.5 at room temperature, and 0.4 to 0.9 at 100 K.", "cautions": ["Some of these results are doubtful; see the notes after them."], "at_300_k_w_per_m_k": 0.734, "along_x_y_and_z_at_300_k_w_per_m_k": [0.808, 0.672, 0.723], "by_temperature_w_per_m_k": {"100 K": 0.388, "150 K": 0.541, "200 K": 0.635, "250 K": 0.695, "300 K": 0.734, "400 K": 0.78, "500 K": 0.805, "600 K": 0.819}, "notes_on_the_results": {"cautions": ["In this cell, halving or doubling the Gaussian changes the value at 100 K by 14%."]}}, "notes_on_the_results": {"remarks": ["The cells that count have small voids, as 2% of their volume lies over 2.5 Å from any atom."]}, "run_times": ["r²SCAN+rVV10 relaxation, perturbation theory and Allen–Feldman sums in our DFT code (100 atoms): 654 s on 16 vCPUs (AMD EPYC)."]}